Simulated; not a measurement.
{"formula": "La2ICl5", "space_group": "Pm", "property": "orbital make-up of the electronic states", "method": {"name": "r²SCAN+rVV10, with Löwdin's projections of the states", "program": "our DFT code", "known_error": "In our tests on 61 crystals, our DFT code and VASP agreed within 0.05 eV on a centre and 1 point on a share nine times in ten, but another choice of orbitals often changes a share by 10 to 60% of itself, and typically moves a centre by 0.1 eV, or by 0.3 for an early metal's d and 0.7 for a metal's p."}, "notes": ["Our DFT code projects the states on free atoms' orbitals, made orthogonal by Löwdin's method, and our own script averages over energy, so counts and shares are approximate.", "A shell's centre is the mean energy of the middle 80% of its filled states, over all its element's atoms, and its marks are the means around their 10% and 90% points. Its count includes its share of the bonds, so a formally empty shell has one too.", "Energies are from the valence-band top, and states are counted down to −12 eV, or −17 for La 5d, I 5p and Cl 3p. A shell may have gaps between its marks, so its centre is a mean and needn't be a level. Weight in a distant band can pull a mark far out, and the centre too.", "The shares of the highest filled and the lowest empty state are means over any states that are degenerate with them. Those within 0.3 eV can differ, since a flatter band nearby can outweigh that state.", "The rest of the states lies in shells that aren't named, such as most elements' outer s, or in no orbital, as between the atoms. Most metals' empty p shells aren't projected on, so their neighbours' counts and shares take in part of that weight.", "The d shell of La is wide enough to take in part of the neighbours' states, so its weight in the filled states can be too high.", "The f shell of La is empty in the free atom, so its count is mixed in from other states, and its weight in the filled states depends much on the projection.", "r²SCAN puts the empty f levels of La too low, so their share of the lowest empty states can be too high.", "These states are calculated without spin–orbit coupling, which would split I 5p.", "The remaining notes are on the crystal's structure and ground state.", "The gap of a halide in r²SCAN+rVV10 is typically 25 to 35% too narrow, by our tests.", "With spin–orbit coupling a gap in r²SCAN+rVV10 is usually too narrow, so it needn't be nearer the real one than the gap without."], "structure": {"cell": {"a": 7.354, "b": 4.413, "c": 7.723, "beta": 116.12}, "sites": [["La", "1a", 0, 0, 0], ["La", "1b", 0.3407, 0.5, 0.6647], ["I", "1a", 0.4329, 0, 0.3982], ["Cl", "1a", 0.0663, 0, 0.6325], ["Cl", "1a", 0.5746, 0, 0.9329], ["Cl", "1b", 0.267, 0.5, 0.0019], ["Cl", "1b", 0.7766, 0.5, 0.7496], ["Cl", "1b", 0.9806, 0.5, 0.2518]], "relaxed_in": "r²SCAN+rVV10", "starting_structure": "a calculated one, made by putting other elements into a structure from the Materials Project or the Crystallography Open Database and relaxing it with the learned potential PET-OMat"}, "values": {"filled_shells": {"La 5d": {"electrons_per_atom": 1.6, "centre_eV": null, "lower_mark_eV": null, "upper_mark_eV": -0.8}, "La 4f": {"electrons_per_atom": 0.2, "centre_eV": -1.64, "lower_mark_eV": -3.0, "upper_mark_eV": -0.3}, "I 5p": {"electrons_per_atom": 5.2, "centre_eV": -0.68, "lower_mark_eV": -2.6, "upper_mark_eV": -0.1}, "Cl 3p": {"electrons_per_atom": 5.4, "centre_eV": -2.19, "lower_mark_eV": -3.5, "upper_mark_eV": -1.0}}, "shares_within_0.3_eV_of_the_valence_band_top_percent": {"I 5p": 64, "Cl 3p": 28, "La 5d": 4, "La 4f": 1, "the rest": 2}, "shares_within_0.3_eV_of_the_conduction_band_bottom_percent": {"La 4f": 96, "La 5d": 3, "Cl 3p": 1, "the rest": 1}, "shares_of_the_highest_filled_state_percent": {"I 5p": 53, "Cl 3p": 42, "La 5d": 3, "the rest": 2}, "shares_of_the_lowest_empty_state_percent": {"La 4f": 72, "La 5d": 21, "Cl 3p": 2, "I 5p": 1, "the rest": 5}}, "ground_state": {"method": "r²SCAN+rVV10", "program": "our DFT code", "energy_above_hull_meV_per_atom": 21, "magnetic_order": "none"}, "notes_on_the_results": {"notes": ["Part of La 5d lies far down, among the s bands, which pull its lower mark down to −13.9 eV, and can pull its centre too, which comes out at −3.88 eV, so neither is given as a value."]}, "run_times": {"this_property": ["Our DFT code, r²SCAN+rVV10 single point with density of states (8 atoms, 96 k-points, 936-point k-mesh for the density of states): 88 s on 16 vCPUs (Intel Xeon)."]}}